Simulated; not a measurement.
{"formula": "ScNiZn5", "space_group": "P4/mmm", "property": "plasma frequency and Fermi velocity", "method": {"name": "r²SCAN", "program": "The DFT code and BoltzTraP2 26.3.1", "known_error": "In our tests on 28 metals, its plasma frequencies missed the measured ones by 13% in the median and were mostly too high, most of all in the magnets Fe and FeSn, at 1.7 and 2.6 times the measured."}, "notes": ["BoltzTraP2 interpolated the bands from 432 irreducible k-points. The sums over the Fermi surface are at 300 K, without spin–orbit coupling. The plasma frequency is Drude's, unscreened. All electrons are taken to have one mean free path λ, which isn't calculated. Correlations that make electrons heavier are left out."], "values": {"plasma_frequency_eV": 5.32, "rms_fermi_velocity_1e5_m_per_s": 5.96, "resistivity_times_mean_free_path_1e-16_ohm_m2": 10.9, "lowest_plasma_frequency_eV": 5.15, "highest_plasma_frequency_eV": 5.41, "resistivity_times_mean_free_path_along_best_axis_1e-16_ohm_m2": 10.4, "resistivity_times_mean_free_path_along_worst_axis_1e-16_ohm_m2": 12.2}, "structure": {"cell": {"a": 4.152, "c": 6.29}, "sites": [["Sc", "1a", 0, 0, 0], ["Ni", "1b", 0, 0, 0.5], ["Zn", "1c", 0.5, 0.5, 0], ["Zn", "4i", 0, 0.5, 0.2975]], "relaxed_in": "r²SCAN", "starting_structure": "a calculated one from the Alexandria database"}, "ground_state": {"method": "r²SCAN", "program": "dft", "energy_above_hull_meV_per_atom": 68, "magnetic_order": "none"}, "notes_on_the_results": {"notes": ["The plasma frequency is 5.41 eV in the ab plane and 5.15 along c, with a root mean square of 5.32. On their own k-mesh, these sums have 0.47 states per eV and atom at the Fermi level.", "The resistivity times λ is 10.4 × 10⁻¹⁶ Ω m² in the ab plane and 12.2 along c, with a harmonic mean of 10.9."]}, "run_times": {"this_property": ["r²SCAN single point with band energies, 2 runs (7 atoms, 392 k-points): 13 s (bands at 75 k-points) and 13 s (bands at 180 k-points) on 4 vCPUs (AMD EPYC).", "r²SCAN single point with band energies, 3 runs (7 atoms, 392 k-points): from 8 s (bands at 432 k-points) to 10 s (bands at 320 k-points) on 16 vCPUs (AMD EPYC), summing to 26 s.", "BoltzTraP2, band interpolation and Boltzmann transport, 3 runs (7 atoms, 6 bands): from 7 s (75 irreducible k-points) to 8 s (432 irreducible k-points) on 4 vCPUs (AMD EPYC), summing to 22 s.", "Together these used 10 vCPU-minutes."]}}